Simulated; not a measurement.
{"formula": "YRh2Ir3", "space_group": "P6/mmm", "property": "Bader charges", "method": {"name": "r²SCAN, with Bader's analysis of the density", "program": "our DFT code", "known_error": "In our tests on over 100 crystals, our DFT code's and VASP's mean charges of an element differed by 0.01 e in the median, and by about 0.3 e at most, in perchlorates, where our DFT code's match a calculation with all the electrons."}, "notes": ["A Bader charge is not an oxidation state: in a salt it's usually smaller, and in an alloy it also counts how the atoms share the space.", "Our own script averages the atoms' charges, and gives any maximum of the density on a bond between two like atoms of a non-metal or metalloid to those atoms.", "Electrons between the atoms, as in an electride, count as an atom's unless the density has a maximum there.", "The values leave out spin–orbit coupling."], "structure": {"cell": {"a": 5.219, "c": 4.307}, "sites": [["Y", "1a", 0, 0, 0], ["Rh", "2c", "1/3", "2/3", 0], ["Ir", "3g", 0.5, 0, 0.5]], "relaxed_in": "r²SCAN", "starting_structure": "a calculated one from the Alexandria database"}, "values": {"mean_charges_e": {"Y": 1.89, "Rh": -0.28, "Ir": -0.44}, "mean_basin_volumes_Å3": {"Y": 14.5, "Rh": 15.7, "Ir": 18.6}}, "ground_state": {"method": "r²SCAN", "program": "our DFT code", "energy_above_hull_meV_per_atom": 87, "magnetic_order": "none"}, "run_times": {"this_property": ["Our DFT code, r²SCAN single point with Bader charges (6 atoms, 1,200 k-points): 25 s on 4 vCPUs (Intel Xeon)."]}}